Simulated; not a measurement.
{"formula": "CaCo4Si6", "space_group": "I-42m", "property": "orbital make-up of the electronic states", "method": {"name": "r²SCAN, with Löwdin's projections of the states", "program": "our DFT code", "known_error": "In our tests on 61 crystals, our DFT code and VASP agreed within 0.05 eV on a centre and 1 point on a share nine times in ten, but another choice of orbitals often changes a share by 10 to 60% of itself, and typically moves a centre by 0.1 eV, or by 0.3 for an early metal's d and 0.7 for a metal's p."}, "notes": ["Our DFT code projects the states on free atoms' orbitals, made orthogonal by Löwdin's method, and our own script averages over energy, so counts and shares are approximate.", "A shell's centre is the mean energy of the middle 80% of its filled states, over all its element's atoms, and its marks are the means around their 10% and 90% points. Its count includes its share of the bonds, so a formally empty shell has one too.", "Energies are from the Fermi level, and states are counted down to −12 eV, or −17 for Si 3p. A shell may have gaps between its marks, so its centre is a mean and needn't be a level. Weight in a distant band can pull a mark far out, and the centre too.", "Densities of states are of both spins, and are converged to about 5%, except beside narrow peaks and in dips. Those at the Fermi level are averaged over about 0.1 eV, so beside a steep edge they take in its tail.", "The rest of the states lies in shells that aren't named, such as most elements' outer s, or in no orbital, as between the atoms. Most metals' empty p shells aren't projected on, so their neighbours' counts and shares take in part of that weight.", "The empty d shell of Ca is projected on for the shares, and not for the counts.", "The d shell of Ca is wide enough to take in part of the neighbours' states, so its weight at the Fermi level can be too high.", "The remaining notes are on the crystal's structure and ground state.", "r²SCAN puts the magnetic metals Cr, Fe and Co too low in energy beside many of their compounds, so one that has been made can seem unstable, most of all where that element is among its competing phases."], "values": {"filled_shells": {"Co 3d": {"electrons_per_atom": 8.1, "centre_eV": -2.52, "lower_mark_eV": -4.8, "upper_mark_eV": -1.3}, "Si 3p": {"electrons_per_atom": 2.8, "centre_eV": -4.24, "lower_mark_eV": -8.6, "upper_mark_eV": -1.5}}, "states_at_the_fermi_level_per_eV_per_atom": 0.3, "mean_states_per_eV_per_atom_in_ranges_from_the_fermi_level": {"−1.5 to 0 eV": 0.41, "−0.3 to 0 eV": 0.27, "0 to 0.3 eV": 0.33, "0 to 1.5 eV": 0.39}, "shares_at_the_fermi_level_percent": {"Co 3d": 62, "Si 3p": 29, "Ca 3d": 3, "the rest": 6}, "states_at_the_fermi_level_per_eV_per_atom_of_its_element": {"Ca 3d": 0.11, "Co 3d": 0.51, "Si 3p": 0.16}}, "structure": {"cell": {"a": 6.018, "c": 8.237}, "sites": [["Ca", "2a", 0, 0, 0], ["Co", "8i", 0.1705, 0.1705, 0.4122], ["Si", "4c", 0, 0.5, 0], ["Si", "8i", 0.1814, 0.1814, 0.6948]], "relaxed_in": "r²SCAN", "starting_structure": "a calculated one from the Open Quantum Materials Database"}, "ground_state": {"method": "r²SCAN", "program": "our DFT code", "energy_above_hull_meV_per_atom": 92, "magnetic_order": "none"}, "notes_on_the_results": {"notes": ["Within 1.5 eV of the Fermi level the density of states, per eV and atom and averaged over about 0.1 eV, is highest (1.53) at the lower end of that range. Unaveraged, it is under 0.002, as in a gap or a very light band, from about −0.93 to −0.68 eV."]}, "run_times": {"this_property": ["Our DFT code, r²SCAN single point with density of states, 2 runs (11 atoms, 8×8×8 k-mesh, 16×16×16 k-mesh for the density of states): 31 to 44 s each on 16 vCPUs (AMD EPYC).", "Of these, the runs added for the analysis of the shells (methods run: r²SCAN) used 12 vCPU-minutes.", "Of these, the runs added for the analysis of the Fermi level (methods run: r²SCAN) used 8.3 vCPU-minutes.", "A calculation may also rest on runs that weren't added for it."]}}